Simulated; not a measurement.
{"formula": "MgZnSe2", "space_group": "I-42d", "property": "lattice thermal conductivity", "of": {"temperature_K": 600}, "method": {"name": "the phonons' Boltzmann equation with three-phonon, four-phonon and isotope scattering, and wave-like tunnelling between branches, on forces from r²SCAN+rVV10", "program": "The DFT code, phono3py 4.13 and FourPhonon 1.3, with our own scripts for the force constants", "known_error": "In our tests near 300 K, some in PBEsol, crystals that were too anharmonic for this method or had imaginary modes came out at 0.3 to 4 times the measured value."}, "notes": ["Mg and Zn are ordered here on sites with like surroundings, over which a real sample may mix them at random. The conductivity is the ordered model's. Scattering by disorder is left out, so the disordered alloy's may be several times lower, above all where it mixes unlike masses.", "Wavevectors q are in the reciprocal axes of the conventional cell.", "The remaining notes are on the crystal's structure and ground state.", "The gap in r²SCAN+rVV10 is typically 20 to 30% too narrow, by our tests."], "caution": "Some of these results are doubtful; see the notes after them.", "values": {"conductivity_W_per_m_K": null}, "structure": {"cell": {"a": 5.8, "c": 11.514}, "sites": [["Mg", "4a", 0, 0, 0], ["Zn", "4b", 0, 0, 0.5], ["Se", "8d", 0.2657, 0.25, 0.125]], "relaxed_in": "r²SCAN+rVV10", "starting_structure": "a calculated one from the Alexandria database"}, "ground_state": {"method": "r²SCAN+rVV10", "program": "dft", "energy_above_hull_meV_per_atom": 25, "magnetic_order": "none"}, "notes_on_the_results": {"notes": ["The conductivity isn't settled, since in displacements as large as thermal motion's at 600 K the cubic forces are 30.5% of the harmonic ones, and we trust force constants of the lattice at rest only up to 30%. Its phonons' widths are on average 2.5% of their frequencies. The fitted force constants give no imaginary phonon.", "The solution itself came to 5.83 W/(m K), as a mean over directions. That and the figures below may be far off, and count as no values. In our tests, crystals that were too anharmonic mostly came out at 0.4 to 0.9 times their measured conductivities, but CuI at 4 times. The force constants were fitted to the forces in 140 randomly displaced supercells, with Born charges found by perturbation theory with r²SCAN.", "By direction, the solution came to 5.77 W/(m K) in the plane of a and b, and 5.94 along c.", "The heat capacity is 1.68 MJ/(m³ K). In displacements as large as classical thermal motion's, the cubic forces are 30% of the harmonic ones. The strongest bonds set that figure, which says little of a loosely held atom. Over all the modes, most of which carry little heat, the phonons' widths are on average 2.5% of their frequencies, and would be 1.0% without four-phonon scattering. Four-phonon collisions make 24% of the scattering of those that carry the heat.", "Half of the heat is carried by phonons below 37 cm⁻¹, and nine tenths below 90, in a spectrum that reaches 328 and whose widest gap runs from 226 to 276. Half is carried by free paths of over 72 nm, in modes that hold 0.74% of the heat capacity. Half is carried by phonons that are faster than 2.3 km/s, and half by those that live longer than 26 ps. These medians follow whichever modes still carry the heat, so more scattering can raise them.", "By frequency, in steps of 20 cm⁻¹ from zero, the shares of the heat are 15, 38, 24, 8, 7 and 3%, with 4% above 120. By branch, counted from the lowest at each wavevector, the first 6 carry 28, 29, 24, 2, 2 and 3%, and the other 18 together 13%.", "These are the 8 modes with the largest shares of the heat on this mesh of 1,210 wavevectors, each with its number of equivalent wavevectors, its frequency, speed and lifetime, and their joint share: branch 3 at q = (1/11, 0, 0), ×4, 22 cm⁻¹, 4.2 km/s, 120 ps, 4.7%; branch 2 at q = (1/11, 0, 0), ×4, 14 cm⁻¹, 2.6 km/s, 260 ps, 3.8%; branch 3 at q = (1/11, 0, 1/5), ×8, 36 cm⁻¹, 4.5 km/s, 46 ps, 3.7%; branch 2 at q = (1/11, 0, 1/5), ×8, 22 cm⁻¹, 2.7 km/s, 110 ps, 3.2%; branch 1 at q = (1/11, 0, 0), ×4, 12 cm⁻¹, 2.3 km/s, 240 ps, 2.8%; branch 3 at q = (1/11, 1/11, 0), ×4, 33 cm⁻¹, 4.4 km/s, 72 ps, 2.7%; branch 3 at q = (0, 0, 1/5), ×2, 24 cm⁻¹, 4.1 km/s, 100 ps, 2.2%; branch 1 at q = (0, 0, 1/5), ×2, 15 cm⁻¹, 2.6 km/s, 250 ps, 2.1%. The modes nearest Γ also stand for the longer waves that the mesh misses, so their shares, and those of the lowest frequencies, depend on the mesh. The four-phonon rates are sampled at random, so the lifetime and share of a mode that is scattered mostly that way can be far off.", "It would be 36% higher without four-phonon scattering, 2% higher with one isotope of each element, and the same by relaxation times, which treat every collision as resisting the flow. Tunnelling between modes gives 3% of it, or 0.18 W/(m K), which is left out of the shares of the heat above. Tunnelling isn't calculated again for any figure in grains, with one isotope or without four-phonon scattering. Our own correction for the longest sound waves, which phono3py's mesh samples poorly, gives 13% of the conductivity. In grains of 100 nm, whose walls scatter every phonon, it is 3.21 W/(m K), or 55% as much.", "A separate calculation of its harmonic spectrum, by frozen waves, found no imaginary mode at its own wavevectors."]}, "run_times": {"this_property": ["Drawing of randomly displaced supercells: 1 s on 4 vCPUs (Intel Xeon).", "r²SCAN+rVV10 single point, 116 runs: from 7 s (24 atoms, 18 k-points) to 29 s (24 atoms, 32 k-points) on 16 vCPUs, summing to 24 min.", "r²SCAN+rVV10 single point, 28 runs (24 atoms): from 18 s to 25 s (both of those: 12 k-points) on 4 vCPUs (AMD EPYC), summing to 10 min.", "r²SCAN DFPT permittivity and Born charges with their ground state (8 atoms, 75 k-points, 75-point k-mesh for the density and further k-points of its own for the field's response): 34 s on 4 vCPUs (AMD EPYC).", "phono3py and FourPhonon, phonon Boltzmann transport with three-phonon scattering and randomly sampled four-phonon processes, after a fit of force constants to given forces (8 atoms, 1,210 three-phonon q-points): 2.9 min on 16 vCPUs (Intel Xeon).", "Together these used 7.8 vCPU-hours."]}}